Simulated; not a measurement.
{"formula": "Pt5TlSi", "space_group": "P4/mmm", "property": "Raman spectrum", "method": {"name": "harmonic modes at Γ, from force constants by perturbation theory in r²SCAN", "program": "The DFT code, with our own scripts for the modes and their symmetries", "known_error": "In our tests on 8 metals, half of 23 measured Raman lines were met within 2.1%, but three were 13 to 15% off."}, "notes": ["The lines' areas aren't calculated.", "The k-points can move a metal's low modes far: in our tests a denser mesh raised one by half in one metal, and made a large imaginary one real in another.", "The vibrations are calculated without spin–orbit coupling, which can shift them with such heavy atoms."], "caution": "Some of these results are doubtful; see the notes after them.", "structure": {"cell": {"a": 3.969, "c": 7.221}, "sites": [["Pt", "1a", 0, 0, 0], ["Pt", "4i", 0, 0.5, 0.3019], ["Tl", "1c", 0.5, 0.5, 0], ["Si", "1b", 0, 0, 0.5]], "relaxed_in": "r²SCAN", "starting_structure": "a calculated one from the Materials Project"}, "values": {"lines_allowed_by_symmetry": 4, "strongest_line_cm-1": null, "strongest_line_percent_of_area": null, "strongest_line_efficiency_1e-9_per_cm_per_sr": null, "total_efficiency_1e-9_per_cm_per_sr": null, "lines": [{"frequency_cm-1": 54, "symmetry": "Eg", "kinetic_energy_and_motion": "Pt 100%"}, {"frequency_cm-1": 128, "symmetry": "B1g", "kinetic_energy_and_motion": "Pt 100%"}, {"frequency_cm-1": 136, "symmetry": "A1g", "kinetic_energy_and_motion": "Pt 100%"}, {"frequency_cm-1": 155, "symmetry": "Eg", "kinetic_energy_and_motion": "Pt 100%"}], "optical_modes_by_where_symmetry_allows_them": {"Raman": "A1g + B1g + 2Eg", "infrared": "3A2u + 4Eu", "neither Raman nor infrared": "B2u"}}, "ground_state": {"method": "r²SCAN", "program": "dft", "energy_above_hull_meV_per_atom": 20, "magnetic_order": "none"}, "notes_on_the_results": {"notes": ["In r²SCAN the crystal has no gap, so any laser would be in resonance.", "A separate calculation of its harmonic spectrum, by frozen waves, found no imaginary mode at its own wavevectors."]}, "run_times": {"this_property": ["r²SCAN DFPT Γ-point phonons with their ground state (7 atoms, 810 k-points): 3.7 min on 16 vCPUs (AMD EPYC)."]}}